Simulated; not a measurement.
{"formula": "Ge4SeS3", "space_group": "P-1", "property": "a dopant's or impurity's charge states, levels and formation energy", "of": {"defect": "interstitial N"}, "series": ["Guests between the atoms in Ge4SeS3 (P-1)", "N between the atoms in different crystals"], "results": {"r²SCAN+rVV10": {"method": {"name": "r²SCAN+rVV10 supercell at one k-point, searched from several starting structures in PBEsol, corrected for its size, and set against HSE06's band edges, with the energies of the states that are stable or nearly so from a larger supercell of 144 atoms at four k-points", "program": "VASP 6.6.1 for the supercells and the alignment of the band edges, and our DFT code for the host's permittivities, gap in HSE06 and competing phases, with our own scripts for the search, the relaxations and the size correction", "known_error": "As it's run here, against 10 measured levels of interstitials (all in Si or Ge), this method was 0.08 eV off on average, or 7% of the gap (18% at worst), where guessing mid-gap is 27% off. Any that it didn't find in the gap (2) count as at its edge. That passed our mark. The tests of the method as it's run here weren't blind: the calculation, and our rules for which values count, were refined after results on those cases had been seen, though nothing was fitted to them. Formation energies were checked only for 8 interstitial 3d metals in Si, and were 0.43 eV (16%) from measured ones on average, and mostly too low.", "formation_energies": "They are VASP's, all raised by 0.17 eV, which is our DFT code's difference from it on single points at a charge of −1, each with its own elements. That is because VASP's PAW files here are lighter."}, "values": {"host_band_gap_in_HSE06_eV": 1.62, "stable_charges": [1, 0, -1, -3], "transition_levels": [{"charges": "+1/0", "above_valence_band_eV": 0.42, "below_conduction_band_eV": 1.2}, {"charges": "0/-1", "above_valence_band_eV": 0.46, "below_conduction_band_eV": 1.16}, {"charges": "-1/-3", "above_valence_band_eV": 1.44, "below_conduction_band_eV": 0.18}], "formation_energy_with_fermi_level_at_valence_band_top_eV": {"+3": 3.05, "+1": 2.6, "0": 3.02, "-1": 3.49, "-2": 5.36, "-3": 6.37}, "formation_energy_with_fermi_level_in_mid_gap_eV": 2.68, "growth_for_these_energies": {"favours_the_defect": "most", "chemical_potentials_from_elements_at_0_K_eV": {"N": -1.03}, "in_equilibrium_with": ["N₂ gas at 1000 K and 1 bar"]}, "unpaired_electrons": {"+1": 0, "0": 1, "-1": 0, "-3": 0}}, "bader_charges": {"method": "Bader's partition of r²SCAN+rVV10's density in our DFT code, on VASP's structures and spins, in units of e. They are usually much smaller than formal charges.", "by_the_cell's_charge": {"+1": {"guest": -1.47, "nearest_neighbours": [{"element": "Ge", "count": 3, "mean_charge": 1.37, "in_the_perfect_crystal": 0.84}]}, "0": {"guest": -1.49, "nearest_neighbours": [{"element": "Ge", "count": 3, "mean_charge": 1.25, "in_the_perfect_crystal": 0.84}]}, "−1": {"guest": -1.39, "nearest_neighbours": [{"element": "Ge", "count": 1, "mean_charge": 0.96, "in_the_perfect_crystal": 0.86}, {"element": "S", "count": 1, "mean_charge": -0.15, "in_the_perfect_crystal": -0.86}]}, "−3": {"guest": -1.59, "nearest_neighbours": [{"element": "Ge", "count": 3, "mean_charge": 0.93, "in_the_perfect_crystal": 0.8}]}}}, "second_code": {"method": "Our DFT code repeated the stable states in r²SCAN+rVV10 as single points on VASP's structures and spins, with its own PAW files and its own energies of the elements. It then searched each for a lower electronic state, with the spin free and the atoms held. The structures, the band edges, any change in a larger supercell and any hydrogen-like estimate are taken from the first calculation, so those aren't checked.", "levels_above_valence_band": {"(+1/0)": {"VASP_eV": 0.42, "dft_eV": 0.42, "difference_as_percent_of_the_gap": -0.2}, "(0/−1)": {"VASP_eV": 0.46, "dft_eV": 0.55, "difference_as_percent_of_the_gap": 5.4}, "(−1/−3)": {"VASP_eV": 1.44, "dft_eV": 1.43, "difference_as_percent_of_the_gap": -0.7}}, "formation_energy_from_the_elements_in_mid_gap": {"dft_eV": 1.65, "difference_as_percent": 11.3}, "search_by_charge": {"+1": "It found no state more than 0.05 eV lower.", "0": "It found no state more than 0.05 eV lower.", "−1": "It found no state more than 0.05 eV lower.", "−3": "It found no state more than 0.05 eV lower."}}, "g0w0": {"method": "Our DFT code ran G₀W₀ from r²SCAN, without spin–orbit coupling, on the host's own cell, with a k-mesh of 3×3×2, and on the defect's closed shells, with the supercell's 64 sites and one k-point. A closed shell's quasiparticle gives the level with the atoms held, and our own code corrects that for the cell's size, taking its charge as a point. VASP's energy of the relaxation that follows is added where an electron leaves, and subtracted where one arrives. A level that takes several electrons at once is the mean of its steps. These levels weren't converged in the cell's size or checked against measurements, and a d or f level can depend strongly on the functional from which G₀W₀ starts.", "host's_gap_eV": 1.77, "levels": {"(+1/0)": {"r²SCAN+rVV10's_level_as_percent_of_HSE06's_gap": 26, "G₀W₀'s_level_above_its_valence_band_eV": 0.61, "as_percent_of_its_gap": 34, "steps": [{"from_charge": 1, "to_charge": 0, "G₀W₀'s_level_with_the_atoms_held_eV": 1.58, "r²SCAN+rVV10's_relaxation_energy_eV": 0.85, "change_in_a_larger_supercell_eV": -0.12}]}, "(0/−1)": {"r²SCAN+rVV10's_level_as_percent_of_HSE06's_gap": 29, "G₀W₀'s_level_above_its_valence_band_eV": 0.46, "as_percent_of_its_gap": 26, "steps": [{"from_charge": -1, "to_charge": 0, "G₀W₀'s_level_with_the_atoms_held_eV": 0.08, "r²SCAN+rVV10's_relaxation_energy_eV": 0.35, "change_in_a_larger_supercell_eV": 0.03}]}}}}, "HSE06": {"method": {"name": "HSE06 supercell at one k-point, with the atoms relaxed from where r²SCAN+rVV10 left them after a search in PBEsol, and corrected for its size, with r²SCAN+rVV10's changes of energy in a larger supercell of 144 atoms at four k-points", "program": "Our DFT code, after the semilocal runs in VASP 6.6.1, with our own scripts for the search, the relaxations and the size correction", "known_error": "As it's run here, against 9 measured levels of interstitials (all in Si or Ge), this method was 0.13 eV off on average, or 12% of the gap (28% at worst), where guessing mid-gap is 26% off. Any that it didn't find in the gap (2) count as at its edge. That missed our pass mark, since it lacked over a fifth of the levels. It gave no value for 1 more. The tests of the method as it's run here weren't blind: the calculation, and our rules for which values count, were refined after results on those cases had been seen, though nothing was fitted to them."}, "values": {"host_band_gap_eV": 1.64, "stable_charges": [1, -1, -3], "further_charges_may_be_stable": true, "transition_levels": [{"charges": "+1/-1", "above_valence_band_eV": 0.54, "below_conduction_band_eV": 1.1}, {"charges": "-1/-3", "above_valence_band_eV": 1.48, "below_conduction_band_eV": 0.16}]}}, "DD-RSH-CAM": {"method": {"name": "DD-RSH-CAM supercell at one k-point, with the atoms relaxed from where r²SCAN+rVV10 left them after a search in PBEsol, and corrected for its size, with r²SCAN+rVV10's changes of energy in a larger supercell of 144 atoms at four k-points", "program": "Our DFT code, after the semilocal runs in VASP 6.6.1, with our own scripts for the search, the relaxations and the size correction", "known_error": "As it's run here, against 9 measured levels of interstitials (all in Si or Ge), this method was 0.23 eV off on average, or 20% of the gap (54% at worst), and mostly too high, where guessing mid-gap is 26% off. Any that it didn't find in the gap (2) count as at its edge. That missed our pass mark, since it lacked over a fifth of the levels. It gave no value for 1 more. The tests of the method as it's run here weren't blind: the calculation, and our rules for which values count, were refined after results on those cases had been seen, though nothing was fitted to them."}, "values": {"host_band_gap_eV": 1.57, "stable_charges": [1, 0, -1, -3], "transition_levels": [{"charges": "+1/0", "above_valence_band_eV": 0.54, "below_conduction_band_eV": 1.04}, {"charges": "0/-1", "above_valence_band_eV": 0.59, "below_conduction_band_eV": 0.98}, {"charges": "-1/-3", "above_valence_band_eV": 1.43, "below_conduction_band_eV": 0.14}], "capture_of_a_carrier": {"check_of_the_relaxation_energy": {"method": "r²SCAN+rVV10 in VASP, on its own structures, corrected for each cell's size", "in_the_first_supercell_at_one_k_point_eV": 0.34, "in_144_atoms_with_four_k_points_eV": 0.24, "note": "If the defect's level is nearly degenerate, those four can hide a real Jahn–Teller distortion, and that cell's value may itself be too low."}, "doubt": "In r²SCAN+rVV10 a larger supercell with four k-points makes the relaxation energy 29% lower. If the defect's level is nearly degenerate, those four can hide a real Jahn–Teller distortion, and that cell's value may itself be too low. Neither cell's value is known to be right. This capture's own is the first cell's, so it and the distance, Huang–Rhys factor, barrier and emission that go with it can't be trusted. The zero-phonon line doesn't depend on it.", "charge_before": 0, "captures": "electron", "zero_phonon_line_eV": 0.98, "relaxation_energy_eV": 0.27, "mean_phonon_energy_meV": null, "huang_rhys_factor": null, "classical_barrier_to_nonradiative_capture_eV": null, "emission_peak_if_radiative_eV": null, "emission_width_at_300_K_eV": null}}}}, "formation_energy_from_the_elements_in_mid_gap": {"about": "The guest comes from its element at 0 K, and any atom that it replaces returns to its own, so no compound limits their chemical potentials. The Fermi level is in the middle of HSE06's gap, and each method has its own lowest charge there. The elements have r²SCAN's structures and magnetic orders in each method, but for weak moments and moves worth under 0.05 eV, and any change that r²SCAN found in a larger supercell is added in each. Unless it's noted otherwise, the r²SCAN and rev-vdW-DF2 values are VASP's, shifted by our DFT code's difference from it on single points in r²SCAN. The HSE06 value comes from the same code and supercells as its levels, with no dispersion forces. The rev-vdW-DF2 value comes from single points in VASP on r²SCAN's structures and spins, at each charge within 0.5 eV of the lowest in r²SCAN. HSE06's and rev-vdW-DF2's formation energies haven't been checked against measurements.", "r²SCAN+rVV10": {"program": "VASP, shifted towards our DFT code", "charge": -1, "energy_eV": 1.65}, "HSE06": {"program": "our DFT code", "charge": -1, "energy_eV": 1.95, "by_charge_with_fermi_level_at_valence_band_top_eV": {"+1": 1.7, "−1": 2.77, "−3": 5.73}}, "rev-vdW-DF2": {"program": "VASP, shifted towards our DFT code", "charge": -1, "energy_eV": 1.54}, "agreement": {"on_the_sign": "they agree", "spread_eV": 0.41, "spread_as_percent_of_the_mean_size": 24}}, "explaining_quantities": {"about": "These are for the first supercell, and the charges that came out stable, except those whose energy is only an estimate. Each functional relaxes from the last one's structure, and stops once it's predicted to gain under 8 meV more (16 in r²SCAN, after its first step), so distances may be a few hundredths of an Å off its own minimum, or still the last one's. One k-point can split bonds that should be equal, by as much as 6% for a soft centre in a narrow gap, and so a splitting of that size doesn't show a real distortion. A guest's move off its site may be false too. Orbitals are Kohn–Sham ones at the supercell's one k-point, which misses the band edges, and count from that functional's own valence-band top with no correction for the cell's charge, so they aren't transition levels. The nearest atoms needn't all be bonded.", "host_band_edges_on_r²SCAN+rVV10's_structure_with_the_mean_potentials_aligned": {"r²SCAN+rVV10": {"valence_band_top_eV": 0.0, "conduction_band_bottom_eV": 1.24}, "HSE06": {"valence_band_top_eV": -0.19, "conduction_band_bottom_eV": 1.43}}, "host_static_permittivity_in_r²SCAN_principal_values": [16.8, 17.2, 20.9], "r²SCAN+rVV10": {"moments_and_shares": "within VASP's atomic spheres", "by_charge": {"+1": {"nearest_atoms_Å": {"Ge": [1.83, 1.86, 2.07], "S": [2.81]}, "largest_move_of_a_host_atom_Å": 0.42, "the_cell's_moment_μB": 0, "highest_filled_orbital": {"eV": -0.25, "percent_on_the_guest": 1}, "lowest_empty_orbital": {"eV": 1.18, "percent_on_the_guest": 11}}, "0": {"nearest_atoms_Å": {"Ge": [1.8, 1.93, 1.94], "S": [2.8]}, "largest_move_of_a_host_atom_Å": 0.45, "the_cell's_moment_μB": 1, "moment_on_the_guest_μB": 0.13, "highest_filled_orbital": {"eV": 0.06, "percent_on_the_guest": 11}, "lowest_empty_orbital": {"eV": 0.41, "percent_on_the_guest": 14}}, "-1": {"nearest_atoms_Å": {"S": [1.72], "Ge": [1.99, 2.13, 2.16]}, "largest_move_of_a_host_atom_Å": 1.17, "the_cell's_moment_μB": 0, "highest_filled_orbital": {"eV": -0.11, "percent_on_the_guest": 5}, "lowest_empty_orbital": {"eV": 1.39, "percent_on_the_guest": 1}}}}, "HSE06": {"moments_and_shares": "Hirshfeld's and Voronoi's, in our DFT code", "by_charge": {"+1": {"nearest_atoms_Å": {"Ge": [1.8, 1.82, 2.07], "S": [2.83]}, "largest_move_of_a_host_atom_Å": 0.46, "the_cell's_moment_μB": 0, "highest_filled_orbital": {"eV": -0.25, "percent_on_the_guest": 1}, "lowest_empty_orbital": {"eV": 1.69, "percent_on_the_guest": 1}}, "-1": {"nearest_atoms_Å": {"S": [1.72], "Ge": [1.99, 2.1, 2.15]}, "largest_move_of_a_host_atom_Å": 1.18, "the_cell's_moment_μB": 0, "highest_filled_orbital": {"eV": -0.13, "percent_on_the_guest": 4}, "lowest_empty_orbital": {"eV": 1.79, "percent_on_the_guest": 0}}}}, "DD-RSH-CAM": {"moments_and_shares": "Hirshfeld's and Voronoi's, in our DFT code", "by_charge": {"+1": {"nearest_atoms_Å": {"Ge": [1.8, 1.82, 2.06], "S": [2.82]}, "largest_move_of_a_host_atom_Å": 0.45, "the_cell's_moment_μB": 0, "highest_filled_orbital": {"eV": -0.24, "percent_on_the_guest": 1}, "lowest_empty_orbital": {"eV": 1.65, "percent_on_the_guest": 1}}, "0": {"nearest_atoms_Å": {"Ge": [1.78, 1.9, 1.94], "S": [2.8]}, "largest_move_of_a_host_atom_Å": 0.48, "the_cell's_moment_μB": 1, "moment_on_the_guest_μB": 0.14, "highest_filled_orbital": {"eV": 0.07, "percent_on_the_guest": 8}, "lowest_empty_orbital": {"eV": 0.86, "percent_on_the_guest": 11}}, "-1": {"nearest_atoms_Å": {"S": [1.72], "Ge": [1.99, 2.1, 2.15]}, "largest_move_of_a_host_atom_Å": 1.17, "the_cell's_moment_μB": 0, "highest_filled_orbital": {"eV": -0.12, "percent_on_the_guest": 4}, "lowest_empty_orbital": {"eV": 1.75, "percent_on_the_guest": 0}}}}}, "structure": {"host": {"relaxed_in": "r²SCAN+rVV10", "relaxed_by": "our DFT code", "cell": {"a": 5.773, "b": 5.773, "c": 11.269, "alpha": 101.96, "beta": 101.63, "gamma": 101.46}, "sites": [["Ge", "2i", 0.1141, 0.2519, 0.1172], ["Ge", "2i", 0.2436, 0.6238, 0.6297], ["Ge", "2i", 0.2426, 0.8629, 0.371], ["Ge", "2i", 0.3783, 0.2491, 0.8775], ["Se", "2i", 0.299, 0.2985, 0.3499], ["S", "2i", 0.1939, 0.2135, 0.657], ["S", "2i", 0.2077, 0.6946, 0.1495], ["S", "2i", 0.2966, 0.8087, 0.8512]], "starting_structure": "an ordered model of a disordered alloy, made by putting other elements into a structure from the Materials Project or the Crystallography Open Database and relaxing it with the learned potential PET-OMat"}, "defect_in_r²SCAN+rVV10": {"supercell_vectors_Å": [[2.353, -11.303, 0.0], [-11.546, -0.059, -0.001], [-3.515, 2.827, -10.665]], "the_16_nearest_atoms_from_the_guest_by_charge_Å": {"+1": [["Ge", 0.73, -0.68, -1.54], ["Ge", 0.2, 1.38, 1.23], ["Ge", -1.54, -1.14, 0.78], ["S", -2.04, 1.13, 1.58], ["S", 1.83, -2.07, 1.49], ["S", -0.79, 2.71, -1.75], ["S", 0.5, -2.95, -1.63], ["S", 2.91, -0.22, -1.77], ["S", -3.05, -0.2, -1.73], ["S", 1.11, 0.87, 3.27], ["S", -0.15, -0.15, -3.59], ["Ge", 2.71, 2.24, -1.4], ["S", 0.47, 3.68, 1.28], ["Se", -1.21, -1.72, 3.41], ["Ge", -3.16, 2.26, -1.45], ["Ge", -1.97, -3.44, -1.33]], "0": [["Ge", 0.76, -0.63, -1.5], ["Ge", 0.5, 1.59, 0.97], ["Ge", -1.47, -0.91, 0.89], ["S", -1.82, 1.4, 1.6], ["S", 1.97, -1.74, 1.66], ["S", 0.6, -2.88, -1.59], ["S", -0.67, 2.89, -1.55], ["S", 2.94, -0.03, -1.61], ["S", -2.99, 0.0, -1.59], ["S", -0.07, 0.02, -3.54], ["S", 1.21, 1.18, 3.38], ["Ge", 2.78, 2.45, -1.17], ["Ge", -1.85, -3.26, -1.18], ["Se", -1.09, -1.48, 3.54], ["Ge", -3.05, 2.44, -1.22], ["Ge", 1.39, -1.16, 3.92]], "-1": [["S", -0.91, 0.8, 1.22], ["Ge", -0.59, 0.44, -1.85], ["Ge", 2.0, 0.38, 0.62], ["Ge", 0.07, -2.08, 0.6], ["S", 2.64, 0.14, -1.69], ["S", 0.39, -2.65, -1.7], ["S", -0.79, 2.88, -1.48], ["S", -3.01, 0.12, -1.44], ["Ge", -1.14, 3.3, 0.88], ["Se", 2.02, 2.94, 0.62], ["Se", -2.45, -2.62, 0.63], ["Ge", -3.5, 0.46, 0.91], ["Ge", 2.77, -2.28, -1.98], ["Ge", 1.55, 3.41, -1.84], ["Se", 3.24, -2.6, 0.56], ["Ge", -3.02, -2.28, -1.83]], "-3": [["Ge", 1.47, -1.12, 0.27], ["Ge", -1.65, -0.69, -0.58], ["Ge", 0.3, 1.7, -0.82], ["Se", -2.12, 1.6, -1.66], ["S", 1.68, -1.49, -2.38], ["Se", -0.76, 2.89, 1.56], ["Se", 0.43, -2.91, 1.71], ["S", 2.87, 0.15, 1.87], ["S", -3.08, 0.11, 1.63], ["Ge", 2.48, 2.4, 1.37], ["S", -0.15, 0.06, 3.83], ["Ge", -2.02, -3.12, 1.3], ["Ge", -3.21, 2.47, 1.13], ["S", 0.92, 1.41, -3.91], ["Se", 3.77, 1.43, -1.72], ["S", -1.3, -1.36, -4.03]]}}}, "notes": {"on all the methods": ["Charges from +3 to −3 were calculated, in a supercell of 64 atoms whose images lie 11.5 Å apart. There, at one mean-value k-point, away from Γ, VASP relaxed 263 defect structures with PBEsol, and then, with r²SCAN+rVV10, the best at each charge that the defect held. A relaxation stops, often at its first step in the second functional, once it is predicted to gain under 4 meV more in the first or 8 meV in the second (16 after its first step), and that gain is counted. One that runs out of steps may have up to 50 meV left. The size correction (after Kumagai and Oba) uses a static permittivity of 17 to 21 by axis. Of the structures in PBEsol, 132 began from random places, at charges of +3, +1, 0, −1, −2 and −3, and 33 of these came to no usable end. An earlier best structure at each such charge was also relaxed further in PBEsol, towards a tolerance of 0.2 meV. Where PBEsol left other forms near the best there, the lowest few were relaxed in r²SCAN+rVV10 too. Last, eleven in PBEsol began from the best structure of a nearby charge. That stage, with its finds carried to nearby charges, lowered the first supercell's own state by 0.22 eV at −2 and 0.06 eV at −3. Since the first supercell's size can decide between close structures, two more of them, at charges of +1 and −3, were relaxed in r²SCAN+rVV10 in a larger one too. ", "That near the conduction-band bottom, and at so high a charge, (−1/−3) may not lie in the gap at all, given the error of the correction for the cell's size.", "Only its likeliest places and some random ones were calculated, so a lower one may have been missed.", "A guest that takes a host atom's site, and leaves that atom between the others, can count as this defect too, but the search often misses such forms. The values aren't compared with those of the two as separate defects, which may cost less.", "Only the nearest neighbours are listed, so longer bonds may be left out.", "Every value leaves out spin–orbit coupling, which in r²SCAN+rVV10 hardly changes the host's gap.", "The host was relaxed with its symmetry kept. On a coarser k-mesh that both codes took, VASP's gap with the supercell's PAW files differs from our DFT code's in HSE06 by +0.005 eV (+0.3%), and in DD-RSH-CAM by +0.045 eV (+2.9%). The conduction-band bottom is set by our DFT code's gap, so depths below it from VASP's cells would change by as much against VASP's own.", "DD-RSH-CAM's share of exact exchange comes from the electronic permittivity in r²SCAN, and wasn't made self-consistent. Fitted to the screening in the random-phase approximation on r²SCAN's bands, its inverse range is 1.26 Å⁻¹.", "The search can still miss a lower structure. In 91 settled defects of a random sample, twelve further random starting structures at each charge that they held lowered the least energy at some Fermi level by over 0.1 eV in 11, in r²SCAN's first supercell. The median of those falls was 0.4 eV (17% of the gap), and the largest 1.9 eV. Counting unstable charges too, 27 of 424 states fell by over 0.1 eV. This record's search had one more round than was tested there, and how often that still misses a structure wasn't measured.", "At a charge of −2 and −3, the search's last stage replaced its earlier state, for a gain of under 0.5 eV. That earlier state could still be the lower in a larger supercell or a hybrid.", "To scale any error here, 0.1 eV is 6.2% of this crystal's gap in HSE06. The tests and other runs of ours that the methods' notes cite mostly used earlier builds of the programs."], "on r²SCAN+rVV10": ["Aligned by the mean electrostatic potential, HSE06's valence-band top lies 0.19 eV below r²SCAN+rVV10's, and its conduction-band bottom 0.19 eV above r²SCAN+rVV10's, whose gap is 1.24 eV with the supercell's settings. Unless it is said below, a deep level stays put while those edges move, so its depth changes by that edge's shift.", "With r²SCAN+rVV10, VASP also relaxed the states that are stable or nearly so in a larger supercell, of 144 atoms whose images lie 15.3 Å apart, and corrected them likewise. That changed their energies by +0.10 eV at +1, −0.02 eV at 0, +0.01 eV at −1, −0.06 eV at −2 and −0.26 eV at −3. In that cell they and the perfect crystal were last relaxed with four k-points in place of one, which by itself changed their energies by up to 0.07 eV. The results include those changes, while the structures and the relaxation that follows a capture are the first cell's. Any other charge takes the change of the nearest one that was repeated. Counting from the valence-band top, the first cell alone gave (+1/−1) at 0.49 eV; (−1/−3) at 1.58 eV. A still larger cell might move (+1/0) and (−1/−3) by up to as much again, either way.", "The level (−1/−3) takes more than one electron at once (negative U), and there the charge −2 lies 0.44 eV higher.", "At a charge of −1, it has 1 S at 1.72 Å and 1 Ge at 1.99 Å, and one S atom has moved 1.2 Å away from it. At a charge of 0, with one unpaired electron and 56% of the atoms' spin on one Ge, one N and two S, it has 3 Ge at 1.80 to 1.94 Å. At a charge of +1, it has 3 Ge at 1.83 to 2.07 Å.", "From its element at 0 K, whatever else that would form, it costs 1.03 eV less.", "The atoms then move, by 5.5 amu^½ Å in mass-weighted distance, and give 0.39 eV to phonons, so the emission peaks at 0.61 eV. Of that relaxation, 0.06 eV is the correction for the cell's size, mostly for the ions' polarisation beyond it. The motion and its forces are only those within the cell. By the forces that set off that motion, the phonons' mean energy is 21 meV, and so the Huang–Rhys factor is 19. That makes the band 0.21 eV wide at half its height in the cold, and 0.34 eV at 300 K. The two states' parabolas cross 0.24 eV up, which is the classical barrier to capture without light. Any error in HSE06's gap passes into these energies. That isn't among the levels above, since the state at a charge of −2 misses being stable by 0.44 eV where it comes nearest. Stiff modes rule the phonons' mean energy, so the Huang–Rhys factor is a lower bound. In our tests of an earlier version of this method in GaN, emission peaks were 0.15 to 0.9 eV too low, or 4 to 26% of its gap.", "These numbers aren't settled, and are only for information. With the Fermi level at the valence-band top, the formation energy came out at 4.21 eV at a charge of +2.", "N₂ is taken as no richer than at 1000 K and 1 bar, and all else is at 0 K.", "The level (−1/−3) lies inside r²SCAN's own conduction band, and would leave the gap if it moved with that edge to HSE06's. The charge 0 is stable by only 0.02 eV, which is within this method's error, so it may not be stable at all.", "The chemical potentials rest on energies at 0 K in r²SCAN+rVV10, by our DFT code, of the elements, the host and any competing phases, each relaxed within its symmetry and searched for lower magnetic states in small cells. Those phases were picked from lists of known and predicted crystals by earlier calculations and learned potentials' estimates, so one may have been missed. Unmeasured cells that seem to be only the host with a little of the guest weren't counted."], "on HSE06": ["Our DFT code then relaxed the perfect cell and seven of the defect's structures in HSE06, on the same lattice but without dispersion forces. The perfect cell's atoms moved by up to 0.02 Å, which gained 0.02 eV, and the defect's structures were given the same moves beforehand. The valence-band top and the gap of 1.64 eV are HSE06's by our DFT code for the crystal's own cell, whose atoms were relaxed likewise, but on a k-mesh and with its symmetry kept. That widened the gap by 0.02 eV.", "At each structure's end our DFT code searched for a lower electronic state, with the net spin free. The atoms were held in that search, so it can miss a state that is lower only once they have moved. For the states that count it found none more than 0.03 eV lower.", "With r²SCAN+rVV10, VASP also relaxed the states that are stable or nearly so in a larger supercell, of 144 atoms whose images lie 15.3 Å apart, and corrected them likewise. That changed their energies by +0.10 eV at +1, −0.02 eV at 0, +0.01 eV at −1, −0.06 eV at −2 and −0.26 eV at −3. In that cell they and the perfect crystal were last relaxed with four k-points in place of one, which by itself changed their energies by up to 0.07 eV. HSE06 wasn't run in that cell, and its energies at those charges are given the same changes. A still larger cell might move a level by up to as much again, either way. Any other charge takes the change of the nearest one that was repeated.", "As the Fermi level rises through the gap, the defect's charge goes from +1 to −1, then −3. (+1/−1) lies 0.54 eV above the valence-band top and 1.10 eV below the conduction-band bottom. It takes more than one electron at once (negative U), and there the charge −2 lies 0.44 eV higher.", "Counting from the valence-band top, the study from r²SCAN+rVV10's energies, in HSE06's gap of 1.62 eV on r²SCAN's structure, has (+1/0) at 0.42 eV; (0/−1) at 0.46 eV; (−1/−3) at 1.44 eV.", "At a charge of −1, it has 1 S at 1.72 Å and 1 Ge at 1.99 Å, and one S atom has moved 1.2 Å away from it. At a charge of +1, it has 3 Ge at 1.80 to 2.07 Å.", "At a charge of +3 it can rearrange, but the best such structure that was found misses being stable by 0.30 eV where it comes nearest: it has 3 Ge at 1.84 to 1.98 Å, and 2 Se atoms have moved 0.7 Å away from it.", "The defect's own relaxation in HSE06 gained 0.05 eV at +3, 0.02 eV at +2, 0.05 eV at +1, 0.03 eV at 0, 0.02 eV at −1, 0.05 eV at −2 and 0.05 eV at −3.", "The following capture's numbers are only for information, and aren't settled, since one of its two states isn't counted as stable. At a charge of −3 the defect can capture a hole from the valence-band top, which frees 1.04 eV. The atoms then move, by 5.6 amu^½ Å in mass-weighted distance, and give 0.43 eV to phonons, so the emission peaks at 0.61 eV. Of that relaxation, 0.05 eV is the correction for the cell's size, mostly for the ions' polarisation beyond it. The motion and its forces are only those within the cell. By the forces that set off that motion, the phonons' mean energy is 23 meV, and so the Huang–Rhys factor is 19. That makes the band 0.23 eV wide at half its height in the cold, and 0.36 eV at 300 K. The two states' parabolas cross 0.22 eV up, which is the classical barrier to capture without light. Any error in HSE06's gap passes into these energies. This capture is at the level (−2/−3), 1.04 eV above the valence-band top and 0.60 eV below the conduction-band bottom. That isn't among the levels above, since the state at a charge of −2 misses being stable by 0.44 eV where it comes nearest."], "on DD-RSH-CAM": ["Our DFT code then relaxed the perfect cell and seven of the defect's structures in DD-RSH-CAM, on the same lattice but without dispersion forces. The perfect cell's atoms moved by up to 0.01 Å, which gained 0.01 eV, and the defect's structures were given the same moves beforehand. The valence-band top and the gap of 1.57 eV are DD-RSH-CAM's by our DFT code for the crystal's own cell, whose atoms were relaxed likewise, but on a k-mesh and with its symmetry kept. That widened the gap by 0.01 eV. DD-RSH-CAM's share of exact exchange falls from 100% at short range to 9% at long range, which is the inverse of the crystal's electronic permittivity, and is half way between at 0.4 Å.", "At each structure's end our DFT code searched for a lower electronic state, with the net spin free. The atoms were held in that search, so it can miss a state that is lower only once they have moved. For the states that count it found none more than 0.03 eV lower.", "With r²SCAN+rVV10, VASP also relaxed the states that are stable or nearly so in a larger supercell, of 144 atoms whose images lie 15.3 Å apart, and corrected them likewise. That changed their energies by +0.10 eV at +1, −0.02 eV at 0, +0.01 eV at −1, −0.06 eV at −2 and −0.26 eV at −3. In that cell they and the perfect crystal were last relaxed with four k-points in place of one, which by itself changed their energies by up to 0.07 eV. DD-RSH-CAM wasn't run in that cell, and its energies at those charges are given the same changes. A still larger cell might move a level by up to as much again, either way. Any other charge takes the change of the nearest one that was repeated.", "As the Fermi level rises through the gap, the defect's charge goes from +1 to 0, then −1, then −3. (+1/0) lies 0.54 eV above the valence-band top and 1.04 eV below the conduction-band bottom. (0/−1) lies 0.59 eV above the valence-band top and 0.98 eV below the conduction-band bottom. (−1/−3) lies 1.43 eV above the valence-band top and 0.14 eV below the conduction-band bottom. It takes more than one electron at once (negative U), and there the charge −2 lies 0.37 eV higher.", "Counting from the valence-band top, the study from r²SCAN+rVV10's energies, in HSE06's gap of 1.6 eV, has (+1/0) at 0.42 eV; (0/−1) at 0.46 eV; (−1/−3) at 1.44 eV. That puts (+1/0) 1.19 eV, (0/−1) 1.15 eV and (−1/−3) 0.18 eV below HSE06's conduction-band bottom.", "At a charge of −1, it has 1 S at 1.72 Å and 1 Ge at 1.99 Å, and one S atom has moved 1.2 Å away from it. At a charge of 0, with one unpaired electron and 56% of the atoms' spin on one Ge, one N and two S, it has 3 Ge at 1.78 to 1.94 Å. At a charge of +1, it has 3 Ge at 1.80 to 2.06 Å.", "At a charge of +3 it can rearrange, but the best such structure that was found misses being stable by 0.30 eV where it comes nearest: it has 3 Ge at 1.83 to 1.97 Å, and one Ge atom has moved 0.7 Å off its site.", "The defect's own relaxation in DD-RSH-CAM gained 0.05 eV at +3, 0.04 eV at +2, 0.05 eV at +1, 0.03 eV at 0, 0.02 eV at −1, 0.05 eV at −2 and 0.05 eV at −3.", "At a charge of 0 the defect can capture an electron from the conduction-band bottom, which frees 0.98 eV. The atoms then rearrange, by 18.7 amu^½ Å in mass-weighted distance, and give 0.27 eV to phonons. Of that relaxation, 0.09 eV is the correction for the cell's size, mostly for the ions' polarisation beyond it. The motion and its forces are only those within the cell. An atom moves by 1.5 Å or more, even to the nearest copy of the final structure. Any error in DD-RSH-CAM's gap passes into these energies. So this capture's relaxation probably includes a step from one well to another, which one pair of parabolas doesn't describe, and no phonon energy, Huang–Rhys factor, barrier or width is given. This hybrid's light, as it's calculated here, wasn't checked against measurement. In r²SCAN+rVV10 a larger supercell with four k-points makes the relaxation energy 29% lower. If the defect's level is nearly degenerate, those four can hide a real Jahn–Teller distortion, and that cell's value may itself be too low. Neither cell's value is known to be right. This capture's own is the first cell's, so it and the distance, Huang–Rhys factor, barrier and emission that go with it can't be trusted. The zero-phonon line doesn't depend on it.", "The charge 0 is stable by only 0.02 eV, which is within this method's error, so it may not be stable at all."]}, "run_times": ["HSE06 single point, with a search for lower states, in our DFT code, 2 runs (64 to 65 atoms): 564 to 632 s each on 8 vCPUs (Intel Xeon).", "HSE06 relaxation, with a search for lower states, in our DFT code, 8 runs (64 to 65 atoms): 433 to 2,523 s each on 8 vCPUs (AMD EPYC, Intel Xeon).", "HSE06 band edges of the host in our DFT code, 2 runs (16 atoms): 40 to 86 s each on 16 vCPUs (Intel Xeon).", "HSE06 relaxation of the host's own cell in our DFT code (16 atoms): 64 s on 8 vCPUs (Intel Xeon).", "DD-RSH-CAM single point, with a search for lower states, in our DFT code, 2 runs (64 to 65 atoms): 219 to 638 s each on 8 vCPUs (AMD EPYC).", "DD-RSH-CAM relaxation, with a search for lower states, in our DFT code, 9 runs (64 to 65 atoms): 736 to 2,419 s each on 8 vCPUs (AMD EPYC, Intel Xeon).", "DD-RSH-CAM band edges of the host in our DFT code, 2 runs (16 atoms): 136 to 268 s each on 16 vCPUs (Intel Xeon).", "DD-RSH-CAM relaxation of the host's own cell in our DFT code (16 atoms): 215 s on 8 vCPUs (Intel Xeon).", "HSE06 single point of a reference in our DFT code (2 atoms): 8 s on 8 vCPUs (AMD EPYC).", "r²SCAN+rVV10 single point, with a search for lower states, in our DFT code, 5 runs (64 to 65 atoms): 51 to 150 s each on 8 vCPUs (AMD EPYC, Intel Xeon).", "r²SCAN+rVV10 single point of a reference in our DFT code (2 atoms): 3 s on 8 vCPUs (AMD EPYC).", "G₀W₀ of the host in our DFT code (16 atoms): 35 s on 16 vCPUs (AMD EPYC).", "G₀W₀ of a doped supercell in our DFT code, 2 runs (65 atoms): 136 to 137 s each on 16 vCPUs (AMD EPYC)."]}